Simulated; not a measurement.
{"material": "amorphous SiO₂/largely crystalline HfO₂ with an oxide layer of 75% Lu and 25% Sr", "family": "dipole layers between amorphous silica and largely crystalline hafnia", "design": {"dopant": "Lu", "codopant": "Sr", "share": 25}, "added_cations_1e14_per_cm2": {"Lu": 5.44, "Sr": 1.81}, "method": "Learned potentials made this structure. NEP89 quenched the two films, and PET-MAD relaxed them, and then, with every mass set to 25 u, melted the middle of the stack at 5000 K, held it at 3200 K for 4.5 ps, cooled it to 1400 K in 9 ps and then to 100 K, and relaxed it. r²SCAN at 500 eV (PAW, Γ point, dipole correction) then relaxed it for up to 12 steps, towards 0.12 eV/Å. Atoms tagged 0 stayed where the potentials put them, and those tagged 2 moved as one body. The undoped stacks' and crystalline oxides' values were calculated beforehand in the DFT code, with the same PAW files. A threshold shift is the vacuum step of a blank, which is the same stack with a layer of HfO₂, less this stack's.", "check_against_measurements": "This method missed its check: for six elements, differences between mean shifts were 0.32 V off, where 0.25 was allowed and predicting no change gives 0.44. That supports a large change's direction, and not its size. The other quantities are unchecked. No measured shift was compared for Lu. Measured with Sr alone, in other stacks: the most negative of five caps of unknown dose (Kirsch et al., Applied Physics Letters, 2008), whose shifts were 0.25 to 0.6 V in size (Sivasubramani et al., VLSI Symposium 2007).", "limits": "There is no silicon channel, gate metal or fixed charge, and the layer was put at the interface by hand. The potentials have no explicit long-range electrostatics. PET-MAD's energies favour large dipoles more than r²SCAN's do, so it probably exaggerates differences between layers. The slab's free faces can set its gap. The melt's height is fixed by an assumed volume for each oxide, which the added thickness mostly repeats.", "note": "This is one small glass. Its step scatters from glass to glass by 0.6 to 1.2 V, depending on the layer, so only the mean of many is a prediction. A state's shares are as the DFT code divides it among the atoms, and another division would give other shares.", "zero_of_the_shifts": "The blank only adds HfO₂ to HfO₂, which should shift nothing, yet its vacuum step lies 0.26 ± 0.05 V from that of the stack with no layer, for an unknown cause. So the zero of these shifts is unsure by about that much, and those from the blank were mostly more negative than the measured ones.", "threshold_shift_of_all_cells_V": {"mean": -0.418, "standard_error": 0.079, "cells": 126, "mean_from_the_stack_with_no_layer": -0.154}, "r2SCAN": {"vacuum_step_hafnia_less_silica_eV": -0.578, "slab_gap_eV": 3.6, "highest_filled_state_shares": {"O": 0.91, "Si": 0.01, "Hf": 0.01, "Lu": 0.07, "Sr": 0.0}, "lowest_empty_state_shares": {"O": 0.39, "Si": 0.0, "Hf": 0.61, "Lu": 0.0, "Sr": 0.0}, "threshold_shift_V": -1.007, "largest_force_left_eV_per_angstrom": 0.095, "dopants": {"Lu": {"effective_coordination_number": 5.08, "oxygen_bond_angstrom": 2.227, "share_of_its_oxygens_on_Si": 0.45, "share_of_its_oxygens_on_Hf": 0.5}, "Sr": {"effective_coordination_number": 6.21, "oxygen_bond_angstrom": 2.645, "share_of_its_oxygens_on_Si": 0.64, "share_of_its_oxygens_on_Hf": 0.43}}, "Si_O_Si_bridges": 44, "oxygens_on_one_Si": 9, "O_O_bonds": 0}, "structure_from_the_learned_potentials": {"cell_angstrom": [10.5, 10.5, 29.0], "elements": "O O Si O O O O Si O O O Si O O O Si O Si Si O O O O O O O Si O Si Si O O O Si O O Si O Si O Si O O O O Si O O Si O Si O O O O Si O O Si O O Si Si O O Si Si O Si Si O O O Hf O Hf O Hf Hf Hf Hf Hf O O O O O Hf O O O O O O O Hf O Hf O Hf O Hf O O Hf O Hf O Hf O O O Hf O O O O Hf O O O O O Hf O Hf Hf O O O Hf O Hf O O O O Hf O Hf O O O O Lu O Sr Sr Lu O Lu O Lu O O O Lu O O O O O Lu", "tags": "0111011001111001111101001101100101010000011001100000110001111011000011011112221212222212111212112221222111221211112221221212112112111111222221211111111111111111111", "positions_angstrom": [[8.967, 6.445, 8.399], [2.855, 9.566, 9.975], [1.826, 9.687, 13.989], [5.034, 6.634, 10.107], [9.405, 0.626, 8.285], [8.872, 6.243, 12.6], [9.321, 4.835, 10.538], [9.169, 3.607, 6.53], [5.308, 5.463, 5.571], [3.508, 2.683, 10.535], [8.867, 8.718, 12.46], [7.9, 7.456, 12.052], [1.295, 6.816, 13.273], [7.286, 8.563, 8.162], [1.901, 3.538, 7.812], [2.13, 0.104, 11.21], [8.596, 0.191, 10.786], [2.027, 4.314, 9.244], [9.739, 10.354, 9.691], [3.716, 6.881, 12.404], [4.008, 9.13, 7.651], [3.548, 4.826, 9.34], [6.119, 5.39, 8.004], [0.86, 5.498, 9.072], [3.842, 0.517, 11.721], [9.272, 0.948, 13.308], [3.455, 10.267, 8.647], [7.709, 3.826, 12.401], [2.832, 6.97, 13.862], [6.698, 5.622, 6.452], [3.082, 10.198, 5.489], [0.706, 10.425, 10.262], [2.336, 0.606, 7.823], [8.429, 10.415, 12.416], [7.866, 4.524, 6.105], [1.871, 9.461, 12.359], [9.377, 0.523, 6.658], [7.292, 7.122, 6.096], [1.704, 3.716, 6.209], [3.676, 7.601, 5.356], [1.979, 0.696, 6.228], [2.109, 0.624, 14.61], [6.928, 10.255, 12.962], [3.804, 6.419, 7.536], [4.608, 0.813, 9.17], [2.368, 2.893, 11.708], [5.956, 2.248, 11.119], [8.884, 2.026, 6.205], [8.414, 7.812, 9.073], [9.402, 3.874, 8.115], [4.685, 5.792, 8.727], [0.396, 0.261, 6.08], [1.52, 3.95, 10.755], [2.127, 9.199, 17.894], [2.661, 4.949, 5.646], [9.754, 5.168, 9.02], [0.123, 4.007, 5.847], [10.091, 3.88, 13.122], [6.137, 3.363, 12.319], [2.908, 3.257, 13.156], [7.744, 7.412, 10.455], [7.172, 8.71, 6.528], [9.118, 4.636, 12.146], [2.909, 8.529, 14.499], [8.358, 9.813, 6.159], [4.127, 9.036, 6.035], [3.829, 6.07, 5.953], [2.122, 2.226, 5.652], [5.12, 6.34, 11.743], [4.594, 1.499, 10.654], [5.762, 9.239, 5.862], [9.712, 8.727, 9.319], [7.337, 3.938, 16.053], [7.243, 3.424, 17.973], [0.365, 1.676, 19.869], [3.739, 9.403, 22.11], [0.238, 5.522, 23.589], [1.986, 1.566, 23.213], [0.249, 8.33, 17.972], [7.234, 4.159, 22.12], [5.3, 5.823, 19.542], [1.987, 6.819, 23.218], [8.977, 5.569, 21.638], [7.239, 7.967, 23.644], [8.975, 0.318, 21.626], [0.237, 7.965, 23.64], [3.672, 9.756, 20.076], [0.237, 4.156, 22.115], [8.725, 7.065, 17.957], [3.238, 6.017, 15.029], [7.254, 10.028, 19.9], [5.49, 8.289, 21.829], [8.112, 0.834, 15.652], [1.986, 5.568, 21.634], [9.619, 5.619, 15.188], [10.048, 7.384, 14.453], [7.234, 2.714, 23.642], [7.236, 9.405, 22.11], [8.983, 3.043, 21.826], [9.074, 5.708, 19.49], [8.986, 8.289, 21.826], [0.236, 9.404, 22.111], [7.231, 0.272, 23.584], [0.166, 4.386, 19.983], [7.191, 8.535, 18.285], [0.236, 9.513, 19.944], [8.982, 1.568, 23.212], [5.485, 3.042, 21.828], [1.903, 0.224, 19.353], [5.488, 5.571, 21.636], [5.764, 2.124, 18.458], [1.536, 1.523, 11.772], [0.08, 2.872, 18.137], [3.646, 2.794, 16.125], [3.738, 0.269, 23.583], [1.988, 3.039, 21.823], [0.237, 2.712, 23.635], [9.228, 0.414, 19.51], [5.484, 0.319, 21.624], [3.737, 7.964, 23.64], [0.618, 0.849, 17.661], [1.987, 8.289, 21.826], [7.299, 4.489, 19.869], [5.488, 6.818, 23.222], [5.448, 9.679, 18.065], [3.938, 3.206, 17.955], [5.485, 1.565, 23.213], [1.924, 4.024, 18.031], [3.775, 4.313, 20.004], [0.229, 0.271, 23.582], [5.214, 0.448, 19.517], [5.473, 4.671, 17.918], [2.033, 5.477, 19.502], [8.628, 2.018, 18.5], [3.589, 6.684, 18.988], [9.115, 4.47, 17.941], [7.234, 5.522, 23.6], [8.986, 6.819, 23.222], [3.734, 2.711, 23.642], [3.737, 4.156, 22.116], [1.984, 0.316, 21.63], [3.4, 1.536, 18.978], [3.737, 5.521, 23.592], [6.808, 7.147, 19.633], [4.071, 1.641, 14.463], [0.478, 6.785, 19.243], [1.545, 7.53, 10.853], [1.416, 4.276, 14.907], [7.879, 6.097, 16.175], [0.311, 9.37, 14.428], [4.074, 8.736, 16.653], [5.332, 4.751, 11.971], [10.256, 0.603, 15.677], [6.191, 7.75, 16.692], [4.856, 10.27, 15.408], [5.923, 2.645, 13.731], [6.884, 9.756, 14.991], [0.477, 7.605, 16.229], [10.251, 2.716, 16.017], [6.347, 7.159, 12.485], [8.201, 7.943, 14.985], [9.017, 9.579, 17.917], [8.379, 2.731, 14.528]]}, "structure_after_r2SCAN": {"cell_angstrom": [10.5, 10.5, 29.0], "elements": "O O Si O O O O Si O O O Si O O O Si O Si Si O O O O O O O Si O Si Si O O O Si O O Si O Si O Si O O O O Si O O Si O Si O O O O Si O O Si O O Si Si O O Si Si O Si Si O O O Hf O Hf O Hf Hf Hf Hf Hf O O O O O Hf O O O O O O O Hf O Hf O Hf O Hf O O Hf O Hf O Hf O O O Hf O O O O Hf O O O O O Hf O Hf Hf O O O Hf O Hf O O O O Hf O Hf O O O O Lu O Sr Sr Lu O Lu O Lu O O O Lu O O O O O Lu", "tags": "0111011001111001111101001101100101010000011001100000110001111011000011011112221212222212111212112221222111221211112221221212112112111111222221211111111111111111111", "positions_angstrom": [[8.967, 6.445, 8.399], [2.846, 9.547, 9.97], [1.62, 9.54, 13.89], [5.0, 6.672, 10.084], [9.405, 0.626, 8.285], [8.864, 6.21, 12.474], [9.249, 4.772, 10.484], [9.169, 3.607, 6.53], [5.308, 5.463, 5.571], [3.379, 2.619, 10.5], [8.836, 8.695, 12.371], [7.87, 7.442, 12.005], [1.27, 6.597, 13.271], [7.286, 8.563, 8.162], [1.901, 3.538, 7.812], [2.05, 0.081, 11.172], [8.627, 0.226, 10.766], [2.021, 4.29, 9.246], [9.749, 10.366, 9.67], [3.682, 6.792, 12.368], [4.008, 9.13, 7.651], [3.536, 4.835, 9.356], [6.119, 5.39, 8.004], [0.86, 5.498, 9.072], [3.774, 0.508, 11.738], [9.36, 0.806, 13.29], [3.455, 10.267, 8.647], [7.67, 3.773, 12.403], [2.793, 6.88, 13.806], [6.698, 5.622, 6.452], [3.082, 10.198, 5.489], [0.746, 10.554, 10.096], [2.336, 0.606, 7.823], [8.443, 10.377, 12.367], [7.866, 4.524, 6.105], [1.638, 9.39, 12.247], [9.377, 0.523, 6.658], [7.292, 7.122, 6.096], [1.704, 3.716, 6.209], [3.676, 7.601, 5.356], [1.979, 0.696, 6.228], [1.895, 0.488, 14.476], [6.922, 10.28, 12.862], [3.804, 6.419, 7.536], [4.608, 0.813, 9.17], [2.242, 2.863, 11.696], [5.894, 2.264, 11.03], [8.884, 2.026, 6.205], [8.414, 7.812, 9.073], [9.402, 3.874, 8.115], [4.685, 5.792, 8.727], [0.396, 0.261, 6.08], [1.442, 3.925, 10.723], [1.808, 8.919, 17.601], [2.661, 4.949, 5.646], [9.754, 5.168, 9.02], [0.123, 4.007, 5.847], [10.131, 3.822, 12.976], [6.079, 3.332, 12.266], [2.816, 3.271, 13.112], [7.686, 7.383, 10.415], [7.172, 8.71, 6.528], [9.086, 4.574, 12.082], [2.809, 8.474, 14.294], [8.358, 9.813, 6.159], [4.127, 9.036, 6.035], [3.829, 6.07, 5.953], [2.122, 2.226, 5.652], [5.111, 6.325, 11.701], [4.528, 1.49, 10.649], [5.762, 9.239, 5.862], [9.708, 8.726, 9.358], [7.043, 3.757, 15.903], [6.972, 3.154, 17.778], [0.099, 1.403, 19.692], [3.448, 9.128, 21.846], [-0.054, 5.246, 23.326], [1.695, 1.291, 22.949], [-0.007, 8.023, 17.685], [6.943, 3.884, 21.856], [5.018, 5.578, 19.305], [1.696, 6.543, 22.954], [8.686, 5.294, 21.374], [6.948, 7.692, 23.381], [8.684, 0.043, 21.363], [-0.054, 7.689, 23.377], [3.38, 9.473, 19.81], [-0.055, 3.88, 21.851], [8.366, 6.747, 17.675], [3.344, 6.159, 15.092], [6.981, 9.754, 19.639], [5.199, 8.013, 21.565], [7.97, 0.855, 15.521], [1.695, 5.293, 21.371], [9.098, 5.263, 14.896], [9.886, 7.03, 14.397], [6.943, 2.439, 23.379], [6.945, 9.13, 21.846], [8.692, 2.767, 21.562], [8.779, 5.453, 19.234], [8.695, 8.013, 21.562], [-0.056, 9.129, 21.848], [6.94, -0.003, 23.32], [-0.09, 4.123, 19.738], [6.921, 8.285, 18.073], [-0.037, 9.213, 19.678], [8.691, 1.293, 22.948], [5.194, 2.767, 21.565], [1.616, -0.064, 19.112], [5.197, 5.296, 21.372], [5.479, 1.858, 18.236], [1.465, 1.472, 11.818], [-0.18, 2.659, 18.013], [3.391, 2.627, 15.925], [3.447, -0.006, 23.319], [1.697, 2.764, 21.56], [-0.054, 2.437, 23.372], [8.977, 0.135, 19.23], [5.193, 0.044, 21.361], [3.446, 7.688, 23.376], [0.267, 0.577, 17.51], [1.696, 8.014, 21.562], [7.001, 4.226, 19.626], [5.197, 6.543, 22.959], [5.175, 9.409, 17.827], [3.677, 2.956, 17.777], [5.194, 1.29, 22.949], [1.671, 3.822, 17.789], [3.483, 4.059, 19.746], [-0.062, -0.004, 23.319], [4.915, 0.174, 19.264], [5.195, 4.429, 17.695], [1.749, 5.264, 19.256], [8.36, 1.771, 18.321], [3.31, 6.453, 18.779], [8.863, 4.177, 17.755], [6.942, 5.247, 23.336], [8.694, 6.544, 22.958], [3.442, 2.436, 23.378], [3.446, 3.88, 21.853], [1.693, 0.041, 21.366], [3.108, 1.252, 18.716], [3.446, 5.246, 23.328], [6.531, 6.892, 19.411], [3.927, 1.472, 14.268], [0.16, 6.543, 19.021], [1.639, 7.39, 10.8], [1.466, 4.165, 14.978], [7.385, 5.936, 15.899], [0.218, 9.04, 14.51], [3.889, 8.442, 16.34], [5.34, 4.744, 11.875], [10.094, 0.489, 15.436], [5.929, 7.536, 16.425], [4.743, 10.124, 15.192], [5.696, 2.613, 13.619], [6.801, 9.74, 14.875], [0.342, 6.912, 16.13], [10.192, 2.608, 15.882], [6.324, 7.138, 12.468], [8.11, 7.816, 14.846], [8.738, 9.261, 17.652], [8.457, 2.898, 14.529]]}, "run_times": ["melt and quench of 2 cells with the learned potential PET-MAD, 64 runs (163 atoms): 2,035 to 5,457 s each on 4 vCPUs (AMD EPYC, Intel Xeon).", "r²SCAN relaxation, 127 runs (163 atoms): 138 to 1,285 s each on 16 vCPUs (AMD EPYC, Intel Xeon).", "HSE06 single point, 4 runs (163 atoms): 678 to 1,212 s each on 16 vCPUs (Intel Xeon)."]}